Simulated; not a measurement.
{"material": "amorphous Hf₅₅Zr₄₅ oxide", "family": "optical oxide films and glasses", "design": {"base": "Zr", "second": "Hf", "second_percent": 55, "third": null, "third_percent": 0, "fourth": null, "fourth_percent": 0}, "nominal_atomic_percent": {"Hf": 18.33, "O": 66.67, "Zr": 15.0}, "method": "One cell of this glass, which learned potentials quenched from the melt and DFT then relaxed. One cell's values scatter about the glass's. Springs kept the hot anions from pairing. So fast a quench leaves more disorder than a real glass has, and the composition may really crystallise or unmix. VASP then calculated the cells in r²SCAN+rVV10 at one k-point, without spin. A cell counts as relaxed if no force is over 0.15 eV/Å. A learned potential proposes how the ions follow a strain or a field, and directions in which it slides are pinned. That can leave one cell's modulus a fifth too high. The moduli are Voigt's averages, an upper bound. Neighbours are counted within 1.32 times the cation's usual distance to its three nearest anions, and their means are over the cations. The mean bond length averages each kind of bond's median. The formation energy is from the elements' crystals and molecules, whose runs had their own cutoff and k-meshes, with no correction. The electrons' responses are plain r²SCAN's. The spectrum is of independent electrons on a finer mesh, with the empty bands raised by HSE06's shift. Tauc's line is fitted where α is 30,000 to 200,000 per cm, and no gap is given where it ends well below the cells' lowest transitions. The index is at 633 nm, from ε∞ in a finite field, with that spectrum's dispersion.", "check_against_measurements": {"summary": "Against measurements on dense films and bulk glasses of oxides and oxynitrides, this method's mean error, and its root-mean-square error in a change, were: density 1% low and 5% (45 cases); Young's modulus 18% low and 21% (29 cases); index 1% high and 3% (34 cases); dielectric constant κ 3% low and 37% (76 cases); Tauc gap 13% low and 23% (31 cases, and 1 with no value). Over amorphous materials of all sorts, they were 1% high and 2% for 50 bond lengths, and 1% high and 13% for 53 coordination numbers. No formation energy or thermal conductivity was compared.", "properties": {"density": {"bar": "met", "least_change_taken_as_resolved": "12%"}, "Young's modulus": {"bar": "missed, with an error in a change of 21% (23% among films), against a bar of 11% and 64% for predicting no change", "least_change_taken_as_resolved": "26%"}, "refractive index": {"bar": "missed, with an error in a change of 4.1% among films, against a bar of 3.5% and 19% for predicting no change", "least_change_taken_as_resolved": "7%"}, "dielectric constant κ": {"bar": "missed, with an error in a change of 37% (45% among films), against a bar of 15% and 90% for predicting no change", "least_change_taken_as_resolved": "57%"}, "Tauc gap": {"bar": "missed, with an error in a change of 23%, against a bar of 9% and 39% for predicting no change", "least_change_taken_as_resolved": "26%"}, "mean bond length": {"bar": "missed, with an error in a change of 2.7% among films, against a bar of 2% and 22% for predicting no change", "least_change_taken_as_resolved": "4%"}, "mean coordination number": {"bar": "missed, with an error in a change of 13% (15% among films), against a bar of 10% and 69% for predicting no change", "least_change_taken_as_resolved": "17%"}}}, "known_limit": "In the comparison with measurements, five of nine films with much La or Zr had a calculated κ of 1.6 to 1.8 times the measured one, though two of LaLuO₃ had a third too little. So a rise in κ that comes from adding either may not be real.", "atoms_in_the_cell": {"Hf": 18, "O": 66, "Zr": 15}, "density_g_per_cm3": 7.642, "youngs_modulus_gpa": 143.239, "mean_coordination": 6.424, "mean_bond_length_angstrom": 2.125, "formation_energy_ev_per_atom": -3.689, "static_dielectric_constant": 20.57, "refractive_index": 2.135, "tauc_gap_ev": 5.147, "bulk_modulus_gpa": 115.062, "shear_modulus_gpa": 55.411, "electronic_dielectric_constant": 4.412, "hse06_gap_between_levels_at_gamma_ev": 5.045, "failures": [], "structure_from_the_learned_potential": {"cubic_cell_side_angstrom": 10.729, "positions_angstrom": {"Hf": [[2.284, 10.646, 2.301], [6.375, 4.084, 8.711], [4.13, 7.241, 8.137], [2.828, 7.836, 3.893], [4.047, 5.171, 0.104], [9.093, 9.5, 4.611], [2.018, 3.191, 1.772], [7.23, 7.231, 8.825], [0.179, 8.855, 0.177], [8.654, 4.393, 0.446], [4.543, 2.273, 3.303], [5.399, 5.344, 2.887], [9.272, 5.253, 6.703], [9.463, 10.187, 8.258], [6.22, 7.517, 5.622], [5.554, 9.845, 3.36], [8.032, 7.057, 2.309], [7.792, 1.883, 3.144]], "O": [[2.081, 3.805, 8.554], [0.411, 6.976, 10.534], [9.556, 5.783, 1.793], [6.216, 2.042, 7.808], [2.364, 9.664, 0.208], [5.428, 5.978, 9.101], [10.305, 4.323, 9.82], [5.39, 3.867, 4.314], [3.751, 0.474, 3.865], [3.749, 9.029, 2.385], [0.396, 9.987, 1.821], [7.067, 5.362, 1.536], [9.575, 1.439, 8.291], [5.949, 8.434, 7.521], [6.769, 6.498, 3.935], [4.073, 4.115, 1.861], [7.174, 9.209, 4.827], [4.256, 0.936, 9.522], [3.435, 1.608, 1.575], [7.647, 4.079, 7.142], [3.215, 6.873, 10.035], [9.027, 8.28, 0.958], [6.176, 0.94, 3.958], [4.222, 9.068, 9.11], [4.677, 8.627, 4.721], [2.75, 3.138, 3.793], [3.512, 2.379, 6.027], [1.627, 7.239, 2.43], [0.68, 2.077, 0.128], [9.413, 7.747, 3.706], [4.098, 0.294, 7.165], [9.206, 0.362, 3.491], [7.759, 6.743, 6.821], [7.33, 3.057, 10.25], [4.671, 6.43, 6.356], [7.913, 0.674, 1.414], [10.205, 3.45, 6.965], [9.951, 5.143, 4.886], [3.819, 6.018, 3.991], [7.793, 0.048, 7.037], [10.039, 9.323, 6.411], [1.003, 1.557, 2.613], [0.595, 9.313, 8.841], [1.809, 4.59, 5.796], [6.839, 0.245, 9.714], [8.483, 2.461, 4.944], [6.265, 8.158, 10.423], [4.772, 3.42, 9.954], [8.424, 8.751, 9.109], [2.315, 9.374, 6.923], [0.919, 1.433, 5.515], [1.854, 1.266, 8.199], [9.099, 2.905, 1.825], [7.9, 5.48, 9.479], [1.208, 7.222, 5.024], [2.241, 6.738, 7.768], [4.693, 6.645, 1.393], [9.667, 10.512, 10.429], [0.739, 4.271, 2.957], [4.65, 4.149, 7.433], [5.429, 10.411, 1.115], [1.867, 9.72, 4.159], [10.477, 6.433, 7.77], [6.865, 8.73, 2.264], [6.135, 2.548, 1.992], [2.127, 4.657, 0.285]], "Zr": [[3.776, 4.489, 5.584], [10.099, 1.046, 1.361], [7.574, 9.655, 0.425], [5.878, 10.626, 7.995], [1.19, 5.706, 9.357], [0.18, 6.177, 3.276], [8.216, 2.139, 6.853], [5.742, 1.609, 0.173], [2.574, 0.402, 5.625], [0.875, 7.935, 6.827], [2.594, 10.265, 8.879], [0.429, 2.68, 8.87], [4.336, 8.485, 0.464], [0.682, 3.326, 4.893], [3.734, 2.429, 8.053]]}}, "structure_relaxed_by_dft": {"cubic_cell_side_angstrom": 10.699, "positions_angstrom": {"Hf": [[2.274, 10.614, 2.308], [6.353, 4.066, 8.679], [4.102, 7.244, 8.094], [2.829, 7.804, 3.878], [4.024, 5.162, 0.091], [9.077, 9.488, 4.596], [2.015, 3.192, 1.759], [7.2, 7.213, 8.793], [0.189, 8.825, 0.196], [8.628, 4.385, 0.433], [4.511, 2.266, 3.339], [5.396, 5.304, 2.864], [9.235, 5.237, 6.68], [9.448, 10.153, 8.241], [6.207, 7.501, 5.595], [5.541, 9.833, 3.361], [8.001, 7.041, 2.288], [7.774, 1.91, 3.136]], "O": [[2.091, 3.785, 8.535], [0.411, 6.95, 10.503], [9.515, 5.761, 1.777], [6.191, 2.033, 7.792], [2.349, 9.641, 0.227], [5.41, 5.967, 9.048], [10.267, 4.293, 9.781], [5.377, 3.866, 4.319], [3.75, 0.45, 3.867], [3.742, 9.007, 2.39], [0.383, 9.954, 1.846], [7.027, 5.356, 1.495], [9.542, 1.432, 8.285], [5.928, 8.409, 7.493], [6.744, 6.475, 3.911], [4.046, 4.099, 1.846], [7.154, 9.19, 4.806], [4.21, 0.942, 9.512], [3.443, 1.596, 1.587], [7.616, 4.06, 7.109], [3.212, 6.867, 9.988], [9.004, 8.26, 0.955], [6.174, 0.954, 3.963], [4.238, 9.058, 9.107], [4.658, 8.605, 4.715], [2.725, 3.134, 3.783], [3.545, 2.349, 5.981], [1.614, 7.248, 2.402], [0.7, 2.063, 0.126], [9.376, 7.738, 3.693], [4.098, 0.285, 7.153], [9.18, 0.382, 3.482], [7.738, 6.722, 6.789], [7.291, 3.045, 10.232], [4.646, 6.419, 6.321], [7.881, 0.685, 1.429], [10.172, 3.43, 6.945], [9.912, 5.132, 4.862], [3.804, 5.991, 3.961], [7.788, 0.05, 7.003], [10.021, 9.293, 6.389], [1.003, 1.558, 2.614], [0.597, 9.274, 8.82], [1.788, 4.549, 5.795], [6.804, 0.255, 9.697], [8.532, 2.491, 4.915], [6.26, 8.119, 10.409], [4.753, 3.413, 9.932], [8.393, 8.735, 9.084], [2.366, 9.288, 6.934], [0.916, 1.413, 5.498], [1.845, 1.24, 8.126], [9.081, 2.911, 1.809], [7.886, 5.459, 9.429], [1.224, 7.18, 5.009], [2.229, 6.676, 7.733], [4.665, 6.624, 1.39], [9.642, 10.479, 10.407], [0.736, 4.272, 2.93], [4.641, 4.143, 7.409], [5.41, 10.384, 1.128], [1.853, 9.684, 4.165], [10.437, 6.414, 7.746], [6.839, 8.712, 2.257], [6.106, 2.577, 2.015], [2.108, 4.655, 0.286]], "Zr": [[3.754, 4.502, 5.569], [10.073, 1.041, 1.369], [7.552, 9.642, 0.424], [5.872, 10.598, 7.974], [1.175, 5.681, 9.321], [0.173, 6.173, 3.261], [8.213, 2.131, 6.82], [5.696, 1.621, 0.204], [2.569, 0.379, 5.631], [0.875, 7.902, 6.814], [2.599, 10.242, 8.885], [0.44, 2.658, 8.833], [4.34, 8.459, 0.476], [0.647, 3.304, 4.864], [3.732, 2.415, 8.014]]}}, "run_times": ["melt and quench on the learned potential PET-MAD-S 1.6, 6 runs (99 to 102 atoms): 3,356 to 3,917 s each on 4 vCPUs (Intel Xeon).", "r²SCAN+rVV10 relaxation in VASP, 6 runs (99 to 102 atoms): 248 to 521 s each on 16 vCPUs (AMD EPYC, Intel Xeon).", "r²SCAN response to a field in VASP, 4 runs (99 to 102 atoms): 916 to 1,158 s each on 16 vCPUs (Intel Xeon).", "r²SCAN+rVV10 force constants in VASP, 4 runs (99 to 102 atoms): 535 to 755 s each on 16 vCPUs (AMD EPYC, Intel Xeon).", "r²SCAN+rVV10 elastic constants in VASP, 5 runs (99 to 102 atoms): 975 to 1,605 s each on 16 vCPUs (AMD EPYC, Intel Xeon).", "HSE06 levels in VASP, 4 runs (99 to 102 atoms): 173 to 360 s each on 16 vCPUs (AMD EPYC, Intel Xeon).", "r²SCAN optical spectrum in VASP, 4 runs (99 to 102 atoms): 589 to 939 s each on 16 vCPUs (AMD EPYC, Intel Xeon).", "r²SCAN+rVV10 elastic constants in VASP, with no result: 1,509 s on 16 vCPUs (AMD EPYC)."]}